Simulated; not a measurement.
{"formula": "KCrF3", "space_group": "I4/mcm", "property": "relaxed structure and formation energy", "method": {"name": "r²SCAN+U (U = 1 eV on Cr)", "program": "dft", "known_error": "On oxides and halides with a U in our tests, it missed measured formation enthalpies by 0.03 eV per atom and volumes by 1% on average. Its competing phases and elements may have used any of our builds. Put on one zero, their energies agreed within 0.13 meV per atom in nine of ten, but about one magnetic run in fifty ended in another state."}, "notes": ["A learned potential took the relaxation's first steps, and DFT finished it. No distortion of lower symmetry was looked for, except any that an order of spins or orbitals brings, so the crystal may be unstable against one.", "The hull is built from a list of measured and predicted phases of these elements, in the same method. Most of those were relaxed by a learned potential and then loosely by DFT, which in a few left the potential's cell as it was.", "The energies of the metals with a U, and of O₂, F₂ and Cl₂, each have a shift that is fitted to measured formation enthalpies.", "In our tests on fluorides of Cr and Co, the method favoured the metal's higher valence by about 0.2 eV per metal atom, which bears on the energy above the hull.", "A label such as F1 counts that element's sites, in the structure's order.", "The formation energy is relative to bcc K, Cr's fitted energy and F₂'s fitted energy.", "Its gap is called direct or indirect in the zone of the magnetic cell, which is twice as large as the crystal's primitive cell and folds its bands.", "In our tests on five chlorides and bromides, the gap in r²SCAN with a U was up to 1.5 eV too narrow. We have tested no fluoride, whose gap may be several eV too narrow.", "r²SCAN+U can choose the wrong magnetic order, or give one to a crystal that really has none."], "caution": "Some of these results are doubtful; see the notes after them.", "structure": {"cell": {"a": 6.055, "c": 8.004}, "sites": [["K", "4a", 0, 0, 0.25], ["Cr", "4d", 0, 0.5, 0], ["F", "4b", 0, 0.5, 0.25], ["F", "8h", 0.2297, 0.7297, 0]], "relaxed_in": "r²SCAN+U (U = 1 eV on Cr)", "before_relaxation": {"source": "a measured one from the Crystallography Open Database", "space_group": "I4/mcm", "cell": {"a": 6.052, "c": 8.022}, "sites": [["K", "4a", 0, 0, 0.25], ["Cr", "4d", 0, 0.5, 0], ["F", "4b", 0, 0.5, 0.25], ["F", "8h", 0.232, 0.732, 0]]}}, "values": {"formation_energy_eV_per_atom": -2.871, "energy_above_hull_meV_per_atom": 46, "band_gap_eV": 1.99, "gap_is_direct": false, "least_direct_gap_eV": 2.04, "density_g_per_cm3": 3.35, "volume_Å3_per_atom": 14.67, "magnetic_order": "antiferromagnetic", "kind_of_order_is_decided_in_this_method": true, "net_moment_μB_per_formula_unit": 0.0, "dimensions_of_bonding": 3, "is_polar": false, "nearest_neighbours_Å": {"Cr–F": 1.97, "K–F": 2.94}, "neighbours": {"K": "12 F (8 at 2.94 and 4 at 3.03 Å) [KF₁₂ cuboctahedron]", "Cr": "6 F (2 at 1.97, 2 at 2.00 and 2 at 2.31 Å) [CrF₆ octahedron, uneven bonds]", "F1": "2 Cr at 2.00 Å (180° apart) and 4 K at 3.03 Å", "F2": "2 Cr at 1.97 and 2.31 Å (180° apart) and 4 K at 2.94 Å"}, "shortest_distances_of_other_pairs_Å": {"K–Cr": 3.63}, "lowest_mixture_of_other_formulas": [{"formula": "K2CrF5", "space_group": "Pnma", "share_of_atoms": 0.533, "formation_energy_eV_per_atom": -3.136, "structure_is_by_analogy": true}, {"formula": "KCrF4", "space_group": "Pnma", "share_of_atoms": 0.4, "formation_energy_eV_per_atom": -3.113, "structure_is_from": "the Materials Project"}, {"formula": "Cr", "share_of_atoms": 0.067}], "energy_above_that_mixture_meV_per_atom": 46}, "measured": ["Measured at an unlisted temperature: a = 6.052 Å and c = 8.022 Å (Journal of the American Chemical Society 128, 16435, 2006; COD 4124105). The relaxed volume is 0.1% smaller. In the measured cell, the relaxed fractional coordinates put every atom within 0.02 Å of its measured place.", "Measured: volume 14.69 Å³/atom (diffraction)."], "notes_on_the_results": {"notes": ["Through its 6 F, Cr shares corners with 6 Cr (Cr–F–Cr 180°). That count leaves out K.", "Another structure of this formula, a measured one (COD 4124106) in space group C2/m, lies 3 meV per atom below the crystal, which counts as a tie, and has nearly the same volume.", "The relaxed crystal is itself among the listed phases, one from the Materials Project, and the Materials Project or the COD lists a sample in its space group.", "The lowest calculated mixture of competing phases rests on the fitted energy of Cr, with which that metal's compounds are usually off by 0.1 eV for each of its atoms, and seldom by over 0.3. Alloys and other metal-rich compounds of Cr are left out in r²SCAN+U, and one of them might lower the mixture.", "Occupations of the d shells' natural orbitals, out of 1 for each spin, with U = 1 eV on Cr: Cr, majority 0.99 × 2, 0.98, 0.94, 0.19 and minority 0.13, 0.07, 0.06, 0.04 × 2.", "The electrons with a U may settle in several states, and this is the lowest that a search found in this cell."]}, "run_times": {"relaxation_and_ground_state": ["r²SCAN+U single point, 15 runs (spin-polarised): from 5 s (10 atoms, 75 k-points) to 73 s (20 atoms, 144 k-points) on 4 vCPUs, summing to 3.9 min.", "r²SCAN+U search for the lowest filling of the orbitals, 2 runs (spin-polarised, light settings): 6 s (10 atoms, 16 k-points) and 10 s (20 atoms, 8 k-points) on 4 vCPUs (Intel Xeon).", "r²SCAN+U relaxation, 2 runs (spin-polarised, 6 steps): 24 s (10 atoms, 75 k-points) and 53 s (20 atoms, 144 k-points) on 4 vCPUs.", "r²SCAN+U single point with band energies, 2 runs (20 atoms, 144 k-points, spin-polarised): 14 s (bands at 18 k-points) and 21 s (bands at 65 k-points) on 16 vCPUs (AMD EPYC).", "r²SCAN+U single point with band energies (20 atoms, 144 k-points, bands at 35 k-points, spin-polarised): 62 s on 4 vCPUs (Intel Xeon Platinum 8259CL).", "Together these used 35 vCPU-minutes."]}}